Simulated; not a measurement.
{"formula": "Cu2CdGeS4", "space_group": "Pmn2_1", "property": "relaxed structure and ground state", "method": {"name": "PBE0", "program": "dft", "in_general": "The crystal is relaxed with density functional theory in a plane-wave PAW code, using PBE0, a hybrid functional with a quarter of exact exchange, with spin. DFT starts from a learned potential's guess (PET-MAD or PET-OMat) where that lies near the starting structure, and from the starting structure too where the guess goes far. A few collinear magnetic orders are tried wherever a moment survives, and the relaxation keeps the starting symmetry unless such an order lowers it. All this is at 0 K, for perfectly ordered crystals, without zero-point energy, spin–orbit coupling, a Hubbard U or long-range dispersion forces. Here r²SCAN relaxes each crystal first and searches its magnetic orders. PBE0 then relaxes it again on a coarser k-mesh, and its energy is corrected to the usual mesh by the change that r²SCAN shows between the two. In HSE06, where we tested it, that leaves an error of about 2 meV per atom in an insulator, and up to 20 in a metal. Where both functionals give a crystal no moments and a gap of over 0.15 eV, and r²SCAN shows that the coarser mesh displaces its structure, that is corrected in the same way.", "caveats": ["PBE0 is meant for wide gaps. In our tests, those that it put under 5 eV were 0.5 eV too wide on average, though ZnO's and AgCl's were a little too narrow."]}, "values": {"volume_Å3_per_atom": 20.1, "density_g_per_cm3": 4.55, "formation_energy_eV_per_atom": -0.547, "band_gap_eV": 2.39, "least_direct_gap_eV": 2.39, "magnetic_order": "none"}, "structure": {"cell": {"a": 7.734, "b": 6.582, "c": 6.319}, "sites": [["Cu", "4b", 0.2488, 0.174, 0], ["Cd", "2a", 0, 0.3438, 0.4967], ["Ge", "2a", 0, 0.678, 0.9953], ["S", "2a", 0, 0.3513, 0.8995], ["S", "2a", 0, 0.7015, 0.3483], ["S", "4b", 0.2297, 0.8418, 0.8669]], "relaxed_in": "PBE0", "starting_structure": "a measured one from the Crystallography Open Database", "before_relaxation": {"space_group": "Pmn2_1", "cell": {"a": 7.692, "b": 6.555, "c": 6.299}, "sites": [["Cu", "4b", 0.248, 0.176, 0], ["Cd", "2a", 0, 0.348, 0.495], ["Ge", "2a", 0, 0.679, 0.99], ["S", "2a", 0, 0.351, 0.894], ["S", "2a", 0, 0.699, 0.338], ["S", "4b", 0.226, 0.844, 0.859]]}}, "measured": ["Measured at an unlisted temperature: a = 7.692 Å, b = 6.555 Å and c = 6.299 Å (Parthé et al., Acta Crystallographica B 25, 1164, 1969; COD 2107119). The relaxed volume is 1.3% larger. In the measured cell, the relaxed fractional coordinates put every atom within 0.04 Å of its measured place."], "notes_on_the_results": {"notes": ["Relaxed Cu₂CdGeS₄: space group Pmn2_1, 16 atoms in the primitive cell, 20.10 Å³ per atom, 4.55 g/cm³", "Neighbours: Cu has 4 S at 2.32 to 2.35 Å [CuS₄ tetrahedron, angles 104 to 114°]. Cd has 4 S (1 at 2.53, 1 at 2.55 and 2 at 2.56 Å) [CdS₄ tetrahedron]. Ge has 4 S (3 at 2.23 and 1 at 2.24 Å) [GeS₄ tetrahedron]. S1 has 1 Ge at 2.23 Å, 2 Cu at 2.34 Å and 1 Cd at 2.55 Å. S2 has 1 Ge at 2.24 Å, 2 Cu at 2.32 Å and 1 Cd at 2.53 Å. S3 has 1 Ge at 2.23 Å, 2 Cu at 2.33 and 2.35 Å and 1 Cd at 2.56 Å. The shortest Cu–Cd distance is 3.72 Å, Cu–Ge 3.79 Å, Cd–Ge 3.84 Å and Cu–Cu 3.85 Å.", "Formation energy: −0.547 eV per atom, from fcc Cu (space group Fm-3m), hcp Cd (space group P6_3/mmc), Ge (space group Fd-3m) and orthorhombic S₈ (space group Fddd).", "Magnetism: no moments. No lower state with moments came from a search in r²SCAN, or from a start with high spins in PBE0.", "r²SCAN had relaxed the crystal to 19.79 Å³ per atom.", "Band gap (PBE0): 2.39 eV, direct, at Γ. On this structure r²SCAN's gap is 0.83 eV, and direct. PBE0 is meant for wide gaps. In our tests, those that it put under 5 eV were 0.5 eV too wide on average, though ZnO's and AgCl's were a little too narrow."]}, "run_times": {"this_calculation": ["r²SCAN single point (16 atoms, 36 k-points, spin-polarised): 7 s on 16 vCPUs (AMD EPYC).", "r²SCAN single point, 4 runs (16 atoms): from 21 s (36 k-points) to 47 s (128 k-points) on 4 vCPUs (Intel Xeon), summing to 2.5 min.", "r²SCAN relaxation (16 atoms, 72 k-points, 4 steps): 25 s on 4 vCPUs (AMD EPYC 9R45).", "PBE0 single point, 3 runs (16 atoms): from 51 s (36 k-points) to 96 s (54 k-points) on 16 vCPUs, summing to 3.4 min.", "PBE0 single point, 2 runs (16 atoms, 36 k-points): 87 s and 5.2 min (spin-polarised) on 16 vCPUs.", "PBEsol+U single point (16 atoms, 8 k-points, spin-polarised): 10 s on 4 vCPUs (Intel Xeon 6975P-C).", "PBE0 relaxation (16 atoms, 36 k-points, 5 steps): 94 s on 16 vCPUs (Intel Xeon).", "r²SCAN single point with band energies (16 atoms, 72 k-points, bands at 95 k-points): 22 s on 16 vCPUs (AMD EPYC).", "r²SCAN single point with band energies (16 atoms, 72 k-points, bands at 4 k-points): 23 s on 4 vCPUs (AMD EPYC).", "Together these used 3.5 vCPU-hours."]}}